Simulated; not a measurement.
{"formula": "Eu2Mo4O15", "space_group": "P-1", "property": "refractive index and optical absorption", "method": {"name": "r²SCAN by independent particles, moved to HSE06's gap, without excitons, local fields, phonons or spin–orbit coupling", "program": "dft", "known_error": "We have no test on magnets, and in our tests on 54 other crystals with direct gaps over 1.2 eV, it missed the refractive index measured below the gap by 3% on average."}, "notes": ["Spin–orbit coupling, which is left out, splits a partly filled f shell, and may change the gap and this spectrum markedly.", "The onsets share the error of HSE06's gap. We have no test on trivalent europium, whose empty 4f level may set the gap, and in our tests on three chalcogenides of divalent europium, whose gaps start from 4f levels, HSE06 was 1 to 1.5 eV narrower than the measured gap.", "Coordinates of k are in the reciprocal axes of the conventional cell.", "The remaining notes are on the crystal's structure and ground state.", "r²SCAN puts Eu's filled 4f levels too high, which narrows the gap of a compound of divalent Eu or closes it, and its volume can be 5% too small. It also binds trivalent Eu too weakly, by about 0.6 eV for each Eu atom beyond its usual error, in our test against measurement.", "Beside the open 4f shell of trivalent Ce, Eu or Yb, the gap in r²SCAN usually opens at the 4f levels, and was 4 to 8 times too narrow in our tests on five oxides.", "r²SCAN can choose the wrong magnetic order, or give one to a crystal that really has none."], "caution": "Some of these results are doubtful; see the notes after them.", "values": {"refractive_index_at_long_wavelengths": 1.98, "electronic_permittivity": 3.94, "refractive_index_at_589_nm": 2.05, "refractive_index_at_589_nm_by_polarisation": {"at 56° from b": 2.01, "at 20° from c": 2.05, "at 26° from a": 2.09}, "birefringence_at_long_wavelengths": 0.066, "birefringence_at_589_nm": 0.079, "abbe_number": 16, "onset_of_direct_absorption_at_1_per_μm_eV": 2.87, "onset_above_band_gap_eV": 0.0, "onset_of_direct_absorption_at_10_per_μm_eV": 5.85, "direct_absorption_at_589_nm_per_μm": 0, "efficiency_of_an_ideal_solar_cell_0.5_μm_thick_by_direct_absorption_percent": 5.9}, "structure": {"cell": {"a": 9.366, "b": 10.968, "c": 11.5, "alpha": 104.55, "beta": 109.22, "gamma": 108.76}, "sites": [["Eu", "2i", 0.2136, 0.5561, 0.5888], ["Eu", "2i", 0.2354, 0.7236, 0.1765], ["Eu", "2i", 0.3345, 0.1596, 0.7984], ["Mo", "2i", 0.0689, 0.3699, 0.2023], ["Mo", "2i", 0.0847, 0.8113, 0.4481], ["Mo", "2i", 0.0888, 0.0331, 0.1819], ["Mo", "2i", 0.2668, 0.4836, 0.919], ["Mo", "2i", 0.4148, 0.2771, 0.5181], ["Mo", "2i", 0.4767, 0.0645, 0.1337], ["O", "1a", 0, 0, 0], ["O", "2i", 0.033, 0.4393, 0.3414], ["O", "2i", 0.0335, 0.6622, 0.4919], ["O", "2i", 0.0534, 0.4214, 0.8852], ["O", "2i", 0.0939, 0.0024, 0.8002], ["O", "2i", 0.1036, 0.2003, 0.6661], ["O", "2i", 0.1095, 0.8803, 0.1681], ["O", "2i", 0.1165, 0.7125, 0.9483], ["O", "2i", 0.149, 0.2456, 0.2255], ["O", "2i", 0.1885, 0.9664, 0.5926], ["O", "2i", 0.2215, 0.508, 0.1959], ["O", "2i", 0.2243, 0.8054, 0.3772], ["O", "2i", 0.2455, 0.1188, 0.3801], ["O", "2i", 0.2907, 0.5184, 0.7836], ["O", "2i", 0.3258, 0.1088, 0.1652], ["O", "2i", 0.3365, 0.3573, 0.9457], ["O", "2i", 0.3336, 0.7879, 0.7529], ["O", "2i", 0.341, 0.4034, 0.5483], ["O", "2i", 0.3817, 0.6457, 0.0646], ["O", "2i", 0.4151, 0.0587, 0.9605], ["O", "2i", 0.4168, 0.6644, 0.5213], ["O", "2i", 0.4551, 0.9266, 0.1979], ["O", "2i", 0.474, 0.235, 0.6601]], "relaxed_in": "r²SCAN", "starting_structure": "a measured one from the Crystallography Open Database"}, "ground_state": {"method": "r²SCAN", "program": "dft", "energy_above_hull_meV_per_atom": 2, "magnetic_order": "ferromagnetic", "kind_of_order_is_decided_in_this_method": false}, "notes_on_the_results": {"notes": ["Every transition is moved up by 2.46 eV, which makes the least direct gap 2.87 eV, as in HSE06. That is also its band gap.", "The transition across r²SCAN's least direct gap, at the zone-boundary point k = (−0.5, 0.5, 0.5), is forbidden or nearly so: its Kane energy 2|p|²/m is under 0.01 eV. No transition at that point up to 3.0 eV higher has a mean Kane energy of 1 eV.", "Some polarisation reaches 1 per μm at 2.87 eV, and at 2.99 eV all of them do, a spread of 0.12 eV. The first polarisation lies at 25° from c and the last at 35° from b, 70° apart.", "Up to 10 eV, the mean ε₂, smoothed by 0.1 eV, has peaks of 0.85 at 3.2 eV and 6.6 at 7.5 eV.", "Sunlight (AM1.5G) offers 2.6 mA/cm² above the band gap of 2.87 eV, of which a film 500 nm thick on a mirror, with no reflection at its front, absorbs 2.5. With only the radiative loss of a perfect absorber with that gap, a film's efficiency would be 5.9%. That is as uncertain as the absorption near the edge.", "The shift exceeds the gap that it corrects, so the strength of the absorption near the edge is uncertain. Where that absorption is strong, the index is uncertain too, even at long wavelengths. In a magnet one shift for all transitions is crude, and those within an ion's own shell, which colour many such crystals, are missing. r²SCAN misplaces the f levels of Eu, so the transitions from or to them are unreliable.", "The remaining notes are on the crystal's structure and ground state.", "Its Eu has a moment of about 6 μB, which marks it as trivalent, or nearly so. The real trivalent ion has no moment in its ground state, since its orbital moment, which is left out here, cancels its spin. r²SCAN also puts its one empty majority-spin 4f level at or just above the Fermi level, which closes any real gap or makes it far too narrow.", "The magnetic order is undecided, since the lowest states are too close to rank with confidence."]}, "run_times": {"this_property": ["HSE06 single point with band energies (63 atoms, 4 k-points, bands at 7 k-points, spin-polarised): 3.0 min on 32 vCPUs (Intel Xeon).", "r²SCAN single point with independent-particle optics (63 atoms, 48 k-points, 620 bands, k·p interpolation between the k-points, spin-polarised): 13 min on 16 vCPUs (Intel Xeon).", "r²SCAN single point with independent-particle optics, with its SCF unconverged (63 atoms, 48 k-points, 1 k-point for the optics, 205 empty bands, spin-polarised): 19 min on 16 vCPUs (AMD EPYC).", "r²SCAN single point with independent-particle optics (63 atoms, 48 k-points, 1 k-point for the optics, 205 empty bands, spin-polarised): 45 min on 16 vCPUs (Intel Xeon).", "Together these used 22 vCPU-hours."]}}